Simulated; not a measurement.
{"material": "NiSb₂ on 6H-SiC(000-1)", "family": "contacts to silicon carbide", "design": {"semiconductor": "6H-SiC", "face": "(000-1)", "contact": "NiSb2"}, "name": "NiSb₂ on 6H-SiC(000-1)", "semiconductor": "6H-SiC", "semiconductor_face": "(000-1)", "contact": "NiSb2", "contact_structure": "relaxed from COD 9012553", "contact_space_group": "Pnnm", "spin": "none, so any magnetic order is left out", "terminating_element": null, "segregated_element": null, "method": "Periodic cells of alternating semiconductor and contact, each with two interfaces and its own orientation of the contact, which takes the strain. The learned potential PET-MAD chose each cell's endings and arrangement. Our DFT code then relaxed all but the semiconductor's middle in r²SCAN (PAW, 480 eV). A barrier joins r²SCAN's Fermi level to the bulk's HSE06 band edges through the electrostatic potential in that middle, with spin–orbit coupling in the valence edge. It is the named face's, and the interface energy is the mean of that face's and the opposite one's. The interface energy is against the bulk semiconductor and the strained contact, whose strain energy is the learned potential's, at the chemical potentials given, which are in the middle of any range that is left free, and against the pure element for any added atoms. That with no reservoir has each cell at the potentials that favour it least, of those that the two crystals allow. A relaxation has settled once its forces are under 0.12 eV/Å and the next step promises under 0.03 eV, or once they are under 0.35 eV/Å and two steps have gained under 0.03 eV.", "check_against_measurements": {"summary": "This method failed its comparison with measurements on such contacts. Against 8 published barriers of cleanly laid or reacted contacts on bare 6H-SiC, it was 0.39 eV off (root mean square), and 0.18 eV too high on average. Seven more, on oxygen-covered 3C-SiC, were 0.71 eV too low. Over all 15, the difference between two contacts was 0.51 eV off, which is worse than the 0.41 eV of predicting none, and had the right sign in only 12 of 23 pairs that differ by 0.2 eV or more. Most compounds, and interface energies, are unchecked. The calculated gaps are 0.11 to 0.14 eV under the measured ones in Hara's thesis (Kyoto University). So these values are this method's, and aren't known to be a real contact's.", "properties": {}}, "notes": ["on this polar face the barrier is rough, as the potential's slope in the semiconductor's middle is followed in a straight line to the face", "every interface is clean and at 0 K; the search lets the outer 3 to 4 Å of each crystal mix, which for a reactive metal can take up most or all of the contact, as that may be only 11 Å thick", "the search is short and can miss the lowest arrangement, and the barriers have no image lowering or band bending", "the k-mesh is shifted to leave out the zone's centre, so states at a band's very edge aren't sampled; a negative barrier means that the Fermi level lies in the band, and its size is rough", "VASP supplied the band edges' small steps from the k-mesh to the true extrema, and the spin–orbit shift", "the search could add or remove outer atoms, so the element that meets the contact needn't be the one that usually ends this face"], "electron_barrier_eV": 1.02, "hole_barrier_eV": 1.89, "hse06_band_gap_eV": 2.91, "interface_energy_J_per_m2": 1.73, "interface_energy_with_no_reservoir_J_per_m2": 2.21, "values_are": "means over the cells", "cells_without_a_result": 0, "barrier_standard_error_eV": 0.19, "barrier_standard_error_is": "from the 0.27 eV by which such a contact's cells usually scatter", "chemical_potentials_against_the_elements_eV": {"Si": -0.36, "C": -0.36, "Ni": -0.29, "Sb": -0.15}, "cells": [{"contact_face": "(001)", "contact_strains_percent": [2.6, -2.5], "area_angstrom2": 32.8, "formula": "C32Ni9Sb13Si36", "electron_barrier_eV": 1.04, "hole_barrier_eV": 1.87, "interface_energy_J_per_m2": 1.83, "rough_electron_barrier_at_the_opposite_face_eV": 1.47, "k_mesh": [6, 4, 1], "largest_force_eV_per_angstrom": 0.063, "relaxation_settled": true, "thickest_mixed_layer_angstrom": 0.0, "contact_atoms": 22, "contact_atoms_over_3.6_angstrom_from_the_semiconductors": 12, "structure_from_the_learned_potential": {"lattice_angstrom": [[4.615, 2.664, 0.0], [-3.077, 5.329, 0.0], [-0.846, -0.571, 35.649]], "species": ["Sb", "Sb", "Ni", "Ni", "Sb", "Sb", "Ni", "Si", "Si", "Si", "Si", "C", "C", "C", "C", "Si", "Si", "Si", "Si", "C", "C", "C", "C", "Si", "Si", "Si", "Si", "C", "C", "C", "C", "Si", "Si", "Si", "Si", "C", "C", "C", "C", "Si", "Si", "Si", "Si", "C", "C", "C", "C", "Si", "Si", "Si", "Si", "C", "C", "C", "C", "Si", "Si", "Si", "Si", "C", "C", "C", "C", "Si", "Si", "Si", "Si", "C", "C", "C", "C", "Si", "Si", "Si", "Si", "Ni", "Ni", "Sb", "Sb", "Sb", "Ni", "Sb", "Ni", "Sb", "Ni", "Sb", "Sb", "Sb", "Ni", "Sb"], "cartesian_positions_angstrom": [[-0.639, 2.187, -14.938], [0.554, 4.786, -14.763], [-1.546, 6.133, -14.738], [2.187, 4.709, -12.862], [-2.091, 4.436, -12.85], [2.327, 2.289, -12.765], [-0.07, 1.306, -12.696], [1.591, 4.464, -10.534], [-0.007, 1.735, -10.471], [-1.523, 4.462, -10.328], [3.037, 1.79, -10.294], [0.033, 3.549, -9.848], [1.529, 6.226, -9.784], [3.067, 3.567, -9.731], [1.526, 0.884, -9.707], [0.015, 3.552, -7.914], [1.537, 6.216, -7.872], [3.074, 3.561, -7.86], [1.53, 0.887, -7.838], [-1.53, 2.677, -7.263], [0.004, 5.321, -7.256], [1.535, 2.67, -7.244], [1.529, 7.99, -7.236], [-1.533, 2.671, -5.358], [0.004, 5.324, -5.354], [-0.002, -0.002, -5.345], [1.536, 2.668, -5.35], [1.54, 6.215, -4.72], [1.541, 0.888, -4.723], [3.076, 3.557, -4.722], [0.0, 3.553, -4.717], [1.538, 6.217, -2.831], [1.538, 0.888, -2.831], [3.077, 3.553, -2.831], [0.0, 3.553, -2.831], [0.0, 7.105, -2.204], [0.0, 1.776, -2.204], [1.538, 4.441, -2.204], [-1.538, 4.441, -2.204], [0.0, 7.105, -0.317], [0.0, 1.776, -0.317], [1.538, 4.441, -0.317], [-1.538, 4.441, -0.317], [-1.538, 2.664, 0.307], [0.0, 5.329, 0.307], [0.0, 0.0, 0.307], [1.538, 2.664, 0.307], [-1.538, 2.664, 2.2], [0.0, 5.329, 2.2], [0.0, 0.0, 2.2], [1.538, 2.664, 2.2], [0.0, 7.105, 2.831], [0.0, 1.776, 2.831], [1.538, 4.441, 2.831], [-1.538, 4.441, 2.831], [0.003, 7.102, 4.715], [0.002, 1.771, 4.709], [1.539, 4.446, 4.718], [-1.545, 4.436, 4.72], [1.531, 6.22, 5.387], [1.543, 0.885, 5.345], [3.077, 3.547, 5.335], [0.001, 3.549, 5.329], [0.001, 3.532, 7.201], [3.081, 3.549, 7.213], [1.549, 0.889, 7.227], [1.53, 6.223, 7.304], [3.075, 5.308, 7.826], [1.554, 2.669, 7.848], [0.008, 0.042, 7.885], [-0.021, 5.295, 7.887], [-1.353, 2.498, 9.696], [-0.167, 4.823, 9.718], [0.192, 0.519, 9.729], [1.318, 2.707, 9.747], [-1.912, 4.266, 10.972], [1.557, 4.593, 11.076], [0.277, 6.982, 11.523], [-0.295, 4.277, 13.081], [3.126, 4.343, 13.131], [-2.508, 5.526, 13.167], [1.278, 6.769, 15.104], [1.394, 4.246, 15.056], [1.472, 1.702, 15.03], [-2.454, 5.58, 16.997], [-0.314, 4.231, 16.986], [3.101, 4.266, 16.967], [1.29, 6.791, 18.934], [1.388, 4.253, 18.896], [1.49, 1.71, 18.932]]}, "structure_relaxed_in_r2scan": {"lattice_angstrom": [[4.615, 2.664, 0.0], [-3.077, 5.329, 0.0], [-0.843, -0.612, 35.631]], "species": ["Sb", "Sb", "Ni", "Ni", "Sb", "Sb", "Ni", "Si", "Si", "Si", "Si", "C", "C", "C", "C", "Si", "Si", "Si", "Si", "C", "C", "C", "C", "Si", "Si", "Si", "Si", "C", "C", "C", "C", "Si", "Si", "Si", "Si", "C", "C", "C", "C", "Si", "Si", "Si", "Si", "C", "C", "C", "C", "Si", "Si", "Si", "Si", "C", "C", "C", "C", "Si", "Si", "Si", "Si", "C", "C", "C", "C", "Si", "Si", "Si", "Si", "C", "C", "C", "C", "Si", "Si", "Si", "Si", "Ni", "Ni", "Sb", "Sb", "Sb", "Ni", "Sb", "Ni", "Sb", "Ni", "Sb", "Sb", "Sb", "Ni", "Sb"], "cartesian_positions_angstrom": [[-0.598, 2.247, -14.93], [0.568, 4.835, -14.749], [-1.534, 6.158, -14.753], [2.214, 4.728, -12.846], [-2.108, 4.471, -12.839], [2.336, 2.309, -12.757], [-0.068, 1.355, -12.708], [1.584, 4.45, -10.523], [-0.011, 1.726, -10.471], [-1.518, 4.455, -10.334], [3.033, 1.778, -10.297], [0.028, 3.538, -9.842], [1.531, 6.216, -9.786], [3.072, 3.554, -9.732], [1.523, 0.877, -9.704], [0.015, 3.544, -7.915], [1.533, 6.209, -7.878], [3.075, 3.552, -7.866], [1.529, 0.88, -7.843], [-1.531, 2.67, -7.26], [0.004, 5.315, -7.249], [1.537, 2.663, -7.238], [1.532, 7.984, -7.232], [-1.535, 2.667, -5.36], [0.004, 5.322, -5.355], [-0.003, -0.006, -5.348], [1.536, 2.665, -5.351], [1.539, 6.212, -4.716], [1.539, 0.885, -4.718], [3.075, 3.554, -4.718], [-0.001, 3.55, -4.714], [1.538, 6.217, -2.831], [1.538, 0.888, -2.831], [3.077, 3.553, -2.831], [0.0, 3.553, -2.831], [0.0, 7.105, -2.204], [0.0, 1.776, -2.204], [1.538, 4.441, -2.204], [-1.538, 4.441, -2.204], [0.0, 7.105, -0.317], [0.0, 1.776, -0.317], [1.538, 4.441, -0.317], [-1.538, 4.441, -0.317], [-1.538, 2.664, 0.307], [0.0, 5.329, 0.307], [0.0, 0.0, 0.307], [1.538, 2.664, 0.307], [-1.538, 2.664, 2.2], [0.0, 5.329, 2.2], [0.0, 0.0, 2.2], [1.538, 2.664, 2.2], [0.0, 7.105, 2.831], [0.0, 1.776, 2.831], [1.538, 4.441, 2.831], [-1.538, 4.441, 2.831], [-0.001, 7.103, 4.716], [-0.001, 1.771, 4.71], [1.536, 4.447, 4.72], [-1.549, 4.438, 4.721], [1.527, 6.223, 5.381], [1.541, 0.887, 5.345], [3.074, 3.549, 5.332], [-0.003, 3.549, 5.326], [-0.002, 3.536, 7.196], [3.072, 3.553, 7.21], [1.545, 0.886, 7.229], [1.527, 6.225, 7.299], [3.07, 5.313, 7.823], [1.548, 2.67, 7.843], [0.001, 0.043, 7.884], [-0.016, 5.296, 7.889], [-1.378, 2.527, 9.692], [-0.141, 4.842, 9.722], [0.161, 0.52, 9.731], [1.336, 2.718, 9.743], [-1.904, 4.298, 10.959], [1.568, 4.593, 11.094], [0.326, 6.971, 11.571], [-0.291, 4.252, 13.108], [3.154, 4.325, 13.16], [-2.498, 5.51, 13.229], [1.279, 6.763, 15.154], [1.419, 4.262, 15.07], [1.491, 1.727, 15.046], [-2.428, 5.596, 17.012], [-0.298, 4.233, 16.997], [3.126, 4.267, 16.974], [1.306, 6.782, 18.926], [1.409, 4.259, 18.913], [1.519, 1.734, 18.934]]}}, {"contact_face": "(010)", "contact_strains_percent": [6.0, 2.6], "area_angstrom2": 65.6, "formula": "C64Ni14Sb24Si72", "electron_barrier_eV": 0.99, "hole_barrier_eV": 1.92, "interface_energy_J_per_m2": 1.64, "rough_electron_barrier_at_the_opposite_face_eV": 0.87, "k_mesh": [6, 2, 1], "largest_force_eV_per_angstrom": 0.051, "relaxation_settled": true, "thickest_mixed_layer_angstrom": 0.0, "contact_atoms": 38, "contact_atoms_over_3.6_angstrom_from_the_semiconductors": 22, "structure_from_the_learned_potential": {"lattice_angstrom": [[4.615, 2.664, 0.0], [-6.153, 10.658, 0.0], [0.745, 2.206, 34.694]], "species": ["Sb", "Sb", "Sb", "Ni", "Ni", "Sb", "Sb", "Sb", "Sb", "Sb", "Ni", "Sb", "Si", "Si", "Si", "Si", "Si", "Si", "Si", "Si", "C", "C", "C", "C", "C", "C", "C", "C", "Si", "Si", "Si", "Si", "Si", "Si", "Si", "Si", "C", "C", "C", "C", "C", "C", "C", "C", "Si", "Si", "Si", "Si", "Si", "Si", "Si", "Si", "C", "C", "C", "C", "C", "C", "C", "C", "Si", "Si", "Si", "Si", "Si", "Si", "Si", "Si", "C", "C", "C", "C", "C", "C", "C", "C", "Si", "Si", "Si", "Si", "Si", "Si", "Si", "Si", "C", "C", "C", "C", "C", "C", "C", "C", "Si", "Si", "Si", "Si", "Si", "Si", "Si", "Si", "C", "C", "C", "C", "C", "C", "C", "C", "Si", "Si", "Si", "Si", "Si", "Si", "Si", "Si", "C", "C", "C", "C", "C", "C", "C", "C", "Si", "Si", "Si", "Si", "Si", "Si", "Si", "Si", "C", "C", "C", "C", "C", "C", "C", "C", "Si", "Si", "Si", "Si", "Si", "Si", "Si", "Si", "Ni", "Ni", "Ni", "Ni", "Ni", "Sb", "Sb", "Sb", "Sb", "Sb", "Sb", "Ni", "Ni", "Ni", "Sb", "Sb", "Sb", "Sb", "Sb", "Sb", "Ni", "Ni", "Ni", "Sb", "Sb", "Sb"], "cartesian_positions_angstrom": [[0.556, 6.9, -15.467], [-1.43, 10.351, -15.465], [2.689, 3.328, -15.644], [2.609, 5.625, -14.5], [-1.516, 12.767, -14.5], [0.103, 1.836, -13.131], [-4.292, 9.292, -12.942], [-1.787, 4.96, -12.942], [-3.177, 11.952, -12.912], [1.074, 4.594, -12.91], [-3.038, 7.128, -12.857], [-0.757, 8.445, -12.7], [-0.011, 1.772, -10.429], [-3.069, 7.111, -10.484], [1.511, 4.464, -10.359], [-3.07, 12.402, -10.36], [-4.606, 9.736, -10.376], [-1.566, 4.467, -10.376], [-1.496, 9.722, -10.384], [-0.023, 7.168, -10.38], [3.064, 3.548, -9.82], [-4.632, 11.533, -9.797], [-0.023, 3.547, -9.796], [-1.532, 11.525, -9.772], [1.52, 6.236, -9.772], [-3.06, 8.875, -9.766], [-1.538, 6.238, -9.765], [0.043, 8.909, -9.691], [3.073, 3.552, -7.881], [-4.621, 11.54, -7.874], [-0.011, 3.552, -7.873], [-1.533, 11.532, -7.862], [1.527, 6.23, -7.861], [-3.066, 8.878, -7.868], [-1.539, 6.23, -7.867], [0.016, 8.893, -7.832], [1.534, 2.663, -7.274], [4.608, 2.661, -7.269], [3.069, 5.326, -7.269], [-0.003, 5.327, -7.259], [-3.081, 10.659, -7.259], [-1.531, 7.998, -7.24], [-4.607, 8.005, -7.235], [-3.065, 5.332, -7.235], [-4.612, 7.999, -5.341], [-3.077, 10.658, -5.351], [-3.071, 5.329, -5.34], [-1.536, 7.995, -5.343], [-1.54, 2.663, -5.353], [-0.0, 5.329, -5.35], [-0.002, -0.001, -5.353], [1.537, 2.664, -5.356], [-1.541, 11.548, -4.724], [1.536, 0.889, -4.73], [0.004, 8.884, -4.719], [-3.074, 8.884, -4.719], [1.539, 6.214, -4.724], [-1.535, 6.218, -4.719], [3.075, 3.551, -4.73], [-0.001, 3.55, -4.73], [-1.538, 11.546, -2.831], [1.538, 0.888, -2.831], [0.0, 8.882, -2.831], [-3.077, 8.882, -2.831], [1.538, 6.217, -2.831], [-1.538, 6.217, -2.831], [3.077, 3.553, -2.831], [0.0, 3.553, -2.831], [-3.077, 12.434, -2.204], [0.0, 1.776, -2.204], [-1.538, 9.77, -2.204], [-4.615, 9.77, -2.204], [0.0, 7.105, -2.204], [-3.077, 7.105, -2.204], [1.538, 4.441, -2.204], [-1.538, 4.441, -2.204], [-3.077, 12.434, -0.317], [0.0, 1.776, -0.317], [-1.538, 9.77, -0.317], [-4.615, 9.77, -0.317], [0.0, 7.105, -0.317], [-3.077, 7.105, -0.317], [1.538, 4.441, -0.317], [-1.538, 4.441, -0.317], [-4.615, 7.993, 0.307], [-3.077, 10.658, 0.307], [-3.077, 5.329, 0.307], [-1.538, 7.993, 0.307], [-1.538, 2.664, 0.307], [0.0, 5.329, 0.307], [0.0, 0.0, 0.307], [1.538, 2.664, 0.307], [-4.615, 7.993, 2.2], [-3.077, 10.658, 2.2], [-3.077, 5.329, 2.2], [-1.538, 7.993, 2.2], [-1.538, 2.664, 2.2], [0.0, 5.329, 2.2], [0.0, 0.0, 2.2], [1.538, 2.664, 2.2], [-3.077, 12.434, 2.831], [0.0, 1.776, 2.831], [-1.538, 9.77, 2.831], [-4.615, 9.77, 2.831], [0.0, 7.105, 2.831], [-3.077, 7.105, 2.831], [1.538, 4.441, 2.831], [-1.538, 4.441, 2.831], [-3.074, 12.434, 4.719], [-0.002, 1.77, 4.719], [-1.538, 9.768, 4.709], [-4.619, 9.77, 4.704], [0.003, 7.104, 4.719], [-3.077, 7.099, 4.705], [1.547, 4.443, 4.731], [-1.543, 4.439, 4.719], [-1.534, 11.544, 5.343], [1.538, 0.891, 5.341], [0.002, 8.883, 5.343], [-3.086, 8.874, 5.312], [1.535, 6.22, 5.388], [-1.534, 6.212, 5.341], [3.08, 3.544, 5.388], [0.003, 3.552, 5.339], [-3.09, 8.871, 7.176], [-0.004, 3.548, 7.208], [-4.601, 11.532, 7.221], [-1.54, 6.231, 7.222], [-0.008, 8.891, 7.229], [-1.53, 11.53, 7.229], [1.53, 6.238, 7.3], [3.094, 3.531, 7.3], [-1.552, 8.014, 7.791], [-3.062, 10.632, 7.791], [3.077, 5.326, 7.861], [-3.076, 5.374, 7.884], [-6.111, 10.632, 7.883], [-0.005, 10.651, 7.882], [1.53, 2.642, 7.898], [-0.02, 5.328, 7.899], [-1.848, 8.012, 9.657], [-3.211, 10.38, 9.658], [-2.941, 5.854, 9.723], [-5.627, 10.512, 9.723], [-1.332, 2.78, 9.728], [1.095, 2.794, 9.751], [-0.107, 4.875, 9.752], [-4.584, 8.009, 9.808], [-0.108, 8.591, 11.041], [-1.84, 11.598, 11.041], [1.817, 4.595, 11.066], [-1.985, 4.476, 11.192], [-0.189, 1.365, 11.195], [2.279, 2.228, 11.984], [0.002, 6.185, 11.983], [-2.171, 9.405, 12.243], [-1.424, 2.729, 13.191], [-3.546, 6.366, 13.328], [-5.49, 9.735, 13.327], [-1.233, 5.255, 14.003], [0.861, 1.631, 14.008], [-3.285, 8.761, 14.354], [-3.013, 11.265, 15.048], [1.064, 4.165, 14.85], [-0.983, 7.742, 15.045], [-4.411, 8.107, 16.547], [-0.179, 1.087, 16.291], [-2.223, 4.627, 16.287], [-1.998, 11.976, 17.216], [2.128, 4.78, 17.091], [0.143, 8.264, 17.213], [-2.432, 9.248, 18.709], [1.879, 2.307, 18.006], [-0.139, 5.8, 18.004]]}, "structure_relaxed_in_r2scan": {"lattice_angstrom": [[4.615, 2.664, 0.0], [-6.153, 10.658, 0.0], [0.813, 2.252, 34.76]], "species": ["Sb", "Sb", "Sb", "Ni", "Ni", "Sb", "Sb", "Sb", "Sb", "Sb", "Ni", "Sb", "Si", "Si", "Si", "Si", "Si", "Si", "Si", "Si", "C", "C", "C", "C", "C", "C", "C", "C", "Si", "Si", "Si", "Si", "Si", "Si", "Si", "Si", "C", "C", "C", "C", "C", "C", "C", "C", "Si", "Si", "Si", "Si", "Si", "Si", "Si", "Si", "C", "C", "C", "C", "C", "C", "C", "C", "Si", "Si", "Si", "Si", "Si", "Si", "Si", "Si", "C", "C", "C", "C", "C", "C", "C", "C", "Si", "Si", "Si", "Si", "Si", "Si", "Si", "Si", "C", "C", "C", "C", "C", "C", "C", "C", "Si", "Si", "Si", "Si", "Si", "Si", "Si", "Si", "C", "C", "C", "C", "C", "C", "C", "C", "Si", "Si", "Si", "Si", "Si", "Si", "Si", "Si", "C", "C", "C", "C", "C", "C", "C", "C", "Si", "Si", "Si", "Si", "Si", "Si", "Si", "Si", "C", "C", "C", "C", "C", "C", "C", "C", "Si", "Si", "Si", "Si", "Si", "Si", "Si", "Si", "Ni", "Ni", "Ni", "Ni", "Ni", "Sb", "Sb", "Sb", "Sb", "Sb", "Sb", "Ni", "Ni", "Ni", "Sb", "Sb", "Sb", "Sb", "Sb", "Sb", "Ni", "Ni", "Ni", "Sb", "Sb", "Sb"], "cartesian_positions_angstrom": [[0.601, 6.879, -15.618], [-1.435, 10.397, -15.612], [2.666, 3.313, -15.717], [2.594, 5.604, -14.541], [-1.542, 12.764, -14.54], [0.084, 1.824, -13.144], [-4.284, 9.318, -12.964], [-1.764, 4.953, -12.966], [-3.176, 11.974, -12.917], [1.09, 4.586, -12.918], [-3.063, 7.113, -12.857], [-0.782, 8.43, -12.642], [-0.007, 1.773, -10.434], [-3.08, 7.104, -10.479], [1.514, 4.469, -10.368], [-3.065, 12.4, -10.367], [-4.596, 9.731, -10.386], [-1.563, 4.478, -10.387], [-1.494, 9.7, -10.36], [-0.039, 7.179, -10.36], [3.066, 3.547, -9.81], [-4.627, 11.531, -9.793], [-0.019, 3.55, -9.793], [-1.525, 11.514, -9.772], [1.517, 6.245, -9.773], [-3.064, 8.867, -9.75], [-1.545, 6.236, -9.75], [0.044, 8.908, -9.654], [3.073, 3.551, -7.888], [-4.62, 11.538, -7.884], [-0.01, 3.553, -7.884], [-1.53, 11.529, -7.867], [1.527, 6.233, -7.868], [-3.068, 8.873, -7.866], [-1.542, 6.23, -7.866], [0.022, 8.895, -7.817], [1.533, 2.662, -7.27], [4.609, 2.66, -7.264], [3.07, 5.327, -7.265], [-0.002, 5.328, -7.253], [-3.078, 10.657, -7.252], [-1.53, 7.998, -7.226], [-4.608, 8.006, -7.217], [-3.063, 5.329, -7.217], [-4.613, 8.0, -5.336], [-3.078, 10.658, -5.353], [-3.07, 5.328, -5.336], [-1.538, 7.994, -5.341], [-1.541, 2.663, -5.358], [-0.0, 5.328, -5.353], [-0.003, -0.001, -5.358], [1.536, 2.663, -5.362], [-1.542, 11.549, -4.719], [1.535, 0.889, -4.727], [0.002, 8.883, -4.713], [-3.074, 8.886, -4.713], [1.539, 6.213, -4.719], [-1.534, 6.217, -4.713], [3.074, 3.551, -4.728], [-0.001, 3.55, -4.727], [-1.538, 11.546, -2.831], [1.538, 0.888, -2.831], [0.0, 8.882, -2.831], [-3.077, 8.882, -2.831], [1.538, 6.217, -2.831], [-1.538, 6.217, -2.831], [3.077, 3.553, -2.831], [0.0, 3.553, -2.831], [-3.077, 12.434, -2.204], [0.0, 1.776, -2.204], [-1.538, 9.77, -2.204], [-4.615, 9.77, -2.204], [0.0, 7.105, -2.204], [-3.077, 7.105, -2.204], [1.538, 4.441, -2.204], [-1.538, 4.441, -2.204], [-3.077, 12.434, -0.317], [0.0, 1.776, -0.317], [-1.538, 9.77, -0.317], [-4.615, 9.77, -0.317], [0.0, 7.105, -0.317], [-3.077, 7.105, -0.317], [1.538, 4.441, -0.317], [-1.538, 4.441, -0.317], [-4.615, 7.993, 0.307], [-3.077, 10.658, 0.307], [-3.077, 5.329, 0.307], [-1.538, 7.993, 0.307], [-1.538, 2.664, 0.307], [0.0, 5.329, 0.307], [0.0, 0.0, 0.307], [1.538, 2.664, 0.307], [-4.615, 7.993, 2.2], [-3.077, 10.658, 2.2], [-3.077, 5.329, 2.2], [-1.538, 7.993, 2.2], [-1.538, 2.664, 2.2], [0.0, 5.329, 2.2], [0.0, 0.0, 2.2], [1.538, 2.664, 2.2], [-3.077, 12.434, 2.831], [0.0, 1.776, 2.831], [-1.538, 9.77, 2.831], [-4.615, 9.77, 2.831], [0.0, 7.105, 2.831], [-3.077, 7.105, 2.831], [1.538, 4.441, 2.831], [-1.538, 4.441, 2.831], [-3.075, 12.434, 4.722], [-0.005, 1.771, 4.723], [-1.54, 9.769, 4.713], [-4.62, 9.769, 4.71], [0.002, 7.106, 4.722], [-3.08, 7.1, 4.71], [1.544, 4.444, 4.731], [-1.546, 4.439, 4.723], [-1.536, 11.543, 5.342], [1.537, 0.892, 5.338], [-0.002, 8.885, 5.342], [-3.087, 8.875, 5.318], [1.53, 6.219, 5.38], [-1.535, 6.214, 5.338], [3.075, 3.544, 5.38], [0.002, 3.554, 5.334], [-3.09, 8.873, 7.191], [-0.008, 3.547, 7.205], [-4.609, 11.534, 7.221], [-1.546, 6.228, 7.22], [-0.012, 8.897, 7.232], [-1.531, 11.527, 7.232], [1.522, 6.23, 7.295], [3.08, 3.531, 7.295], [-1.55, 8.014, 7.802], [-3.065, 10.636, 7.802], [3.076, 5.328, 7.842], [-3.084, 5.366, 7.865], [-6.124, 10.632, 7.865], [-0.004, 10.655, 7.88], [1.519, 2.642, 7.9], [-0.029, 5.322, 7.9], [-1.8, 7.918, 9.67], [-3.272, 10.467, 9.67], [-2.967, 5.81, 9.705], [-5.681, 10.511, 9.705], [-1.352, 2.771, 9.706], [1.094, 2.799, 9.756], [-0.105, 4.876, 9.756], [-4.558, 8.026, 9.82], [-0.113, 8.562, 11.032], [-1.872, 11.608, 11.033], [1.813, 4.598, 11.044], [-1.964, 4.476, 11.151], [-0.182, 1.389, 11.151], [2.252, 2.266, 12.014], [0.014, 6.146, 12.013], [-2.057, 9.47, 12.279], [-1.42, 2.731, 13.172], [-3.543, 6.374, 13.324], [-5.481, 9.729, 13.325], [-1.223, 5.267, 14.017], [0.875, 1.634, 14.019], [-3.275, 8.766, 14.307], [-3.002, 11.263, 15.055], [1.063, 4.165, 14.875], [-0.976, 7.754, 15.053], [-4.513, 8.052, 16.414], [-0.171, 1.141, 16.278], [-2.171, 4.609, 16.275], [-1.958, 12.03, 17.182], [2.156, 4.797, 17.098], [0.216, 8.276, 17.177], [-2.401, 9.279, 19.127], [1.899, 2.345, 18.017], [-0.096, 5.803, 18.016]]}}], "notes_on_the_results": {"notes": ["the search could add or remove atoms at the chemical potentials given, as if from a reservoir, and the interface energy includes what that gained; had the two crystals been their only source, with pure elements left over, the same cells would give 2.21 J/m², or less if those elements reacted in turn"]}, "run_times": ["structure search with the learned potential PET-MAD, 2 runs (90 to 174 atoms): 376 to 608 s each on 16 vCPUs (Intel Xeon).", "r²SCAN relaxation in our DFT code, 2 runs (90 to 174 atoms): 69 to 787 s each on 16 vCPUs (Intel Xeon).", "r²SCAN single point in our DFT code (90 atoms): 436 s on 16 vCPUs (Intel Xeon).", "r²SCAN single point in our DFT code (174 atoms): 172 s on 16 vCPUs (Intel Xeon)."]}